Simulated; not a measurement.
{"material": "amorphous Sb₃₇Ge₃₂Te₃₁", "family": "selector and phase-change alloys", "design": {"base": "Ge", "second": "Sb", "second_percent": 37, "third": "Te", "third_percent": 31, "fourth": null, "fourth_percent": 0}, "nominal_atomic_percent": {"Ge": 32.0, "Sb": 37.0, "Te": 31.0}, "method": "One cell of this glass, which learned potentials quenched from the melt and DFT then relaxed. One cell's values scatter about the glass's. The melts were cooled under a load, which was chosen to bring six trial glasses near their measured densities. So fast a quench leaves more disorder than a real glass has, and the composition may really crystallise or unmix. VASP then calculated the cells in r²SCAN+rVV10 at one k-point, without spin. A cell counts as relaxed if no force is over 0.15 eV/Å. A learned potential proposes how the ions follow a strain or a field, and directions in which it slides are pinned. That can leave one cell's modulus a fifth too high. The moduli are Voigt's averages, an upper bound. Neighbours are counted within 0.4 Å of the sum of their covalent radii but not across four-membered rings, and their means are over the atoms. The mean bond length averages each kind of bond's median. The formation energy is from the elements' crystals and molecules, whose runs had their own cutoff and k-meshes, with no correction. The electrons' responses are plain r²SCAN's. The spectrum is of independent electrons on a finer mesh, with the empty bands raised by HSE06's shift. Tauc's line is fitted where α is 100,000 to 400,000 per cm. The index is at 1550 nm, from that spectrum alone. The index leaves out the defects' absorption, below the Tauc gap or under 0.25 eV in r²SCAN. A nearly gapless cell's index can be a fifth from the others'.", "check_against_measurements": {"summary": "Against measurements on chalcogenide films and glasses, this method's mean error, and its root-mean-square error in a change, were: density 3% low and 4% (32 cases, and 1 with no value); Young's modulus 14% low and 20% (32 cases); index 7% high and 11% (18 cases); dielectric constant κ 4% high and 24% (8 cases, and 2 with no value); Tauc gap 22% low and 29% (27 cases). Over amorphous materials of all sorts, they were 1% high and 2% for 50 bond lengths, and 1% high and 13% for 53 coordination numbers. Between like materials the Tauc gap did no better than predicting no change. There were too few cases to judge dielectric constant κ. No formation energy or thermal conductivity was compared.", "properties": {"density": {"bar": "met", "least_change_taken_as_resolved": "10%"}, "Young's modulus": {"bar": "missed, with an error in a change of 20%, against a bar of 13% and 44% for predicting no change", "least_change_taken_as_resolved": "22%"}, "refractive index": {"bar": "missed, with an error in a change of 11%, against a bar of 3.5% and 22% for predicting no change", "least_change_taken_as_resolved": "13%"}, "mean bond length": {"bar": "missed, with an error in a change of 2.7% among films, against a bar of 2% and 22% for predicting no change", "least_change_taken_as_resolved": "4%"}, "mean coordination number": {"bar": "missed, with an error in a change of 13% (15% among films), against a bar of 10% and 69% for predicting no change", "least_change_taken_as_resolved": "17%"}}, "failed": {"Tauc gap, between like materials": "an error in a change of 29%, against a bar of 9% and 24% for predicting no change"}}, "atoms_in_the_cell": {"Ge": 33, "Sb": 38, "Te": 32}, "density_g_per_cm3": 5.76, "youngs_modulus_gpa": 28.602, "mean_coordination": 3.049, "mean_bond_length_angstrom": 2.731, "formation_energy_ev_per_atom": 0.1, "bulk_modulus_gpa": 25.191, "shear_modulus_gpa": 10.911, "failures": [], "structure_from_the_learned_potential": {"cubic_cell_side_angstrom": 14.676, "positions_angstrom": {"Ge": [[4.148, 2.977, 10.844], [5.145, 9.858, 8.763], [14.134, 1.504, 0.549], [5.867, 4.905, 8.284], [3.438, 5.658, 8.622], [13.851, 11.408, 3.762], [3.252, 13.337, 7.831], [8.109, 2.877, 2.603], [5.703, 14.429, 8.031], [14.307, 4.895, 12.824], [11.696, 10.031, 0.49], [2.589, 13.384, 3.044], [11.644, 8.691, 4.166], [13.112, 9.449, 2.396], [14.289, 1.821, 9.466], [0.149, 13.467, 2.83], [0.314, 10.242, 5.623], [8.336, 4.037, 4.736], [13.35, 6.207, 6.523], [12.381, 4.737, 4.735], [10.835, 6.133, 1.094], [14.603, 7.723, 1.373], [5.675, 0.297, 1.446], [5.724, 2.651, 2.035], [0.963, 10.992, 9.734], [6.465, 9.846, 4.55], [8.921, 13.97, 9.828], [11.66, 7.595, 9.94], [11.024, 6.413, 3.52], [13.113, 8.648, 6.179], [12.217, 0.881, 10.424], [10.042, 10.646, 3.904], [12.281, 5.584, 8.647]], "Sb": [[2.788, 9.304, 5.14], [13.348, 10.414, 13.136], [2.025, 2.538, 1.644], [9.869, 4.475, 8.437], [6.079, 3.476, 5.983], [13.4, 5.301, 0.813], [9.436, 7.215, 6.597], [11.968, 14.306, 12.759], [2.652, 4.896, 0.155], [1.745, 0.17, 9.845], [9.331, 0.486, 2.71], [8.408, 6.545, 4.051], [14.575, 3.474, 3.513], [0.556, 8.306, 10.378], [6.876, 7.324, 7.864], [3.247, 14.356, 0.648], [5.315, 3.819, 14.324], [11.605, 4.436, 12.83], [6.584, 0.62, 5.616], [1.094, 9.711, 14.611], [3.905, 6.265, 2.417], [3.289, 0.871, 12.228], [8.91, 4.298, 0.451], [1.04, 5.122, 7.291], [9.306, 13.184, 12.366], [10.499, 3.092, 5.947], [14.451, 4.463, 9.798], [9.535, 0.345, 5.6], [7.082, 13.364, 3.027], [3.9, 3.648, 3.726], [1.349, 2.627, 5.912], [6.565, 4.148, 10.799], [5.507, 13.603, 12.08], [12.977, 7.704, 12.239], [8.202, 9.77, 10.28], [7.834, 11.781, 0.553], [2.778, 5.255, 11.198], [9.815, 8.289, 14.427]], "Te": [[11.352, 1.953, 14.395], [4.355, 12.01, 14.108], [2.993, 8.278, 8.228], [10.652, 12.348, 0.978], [5.547, 7.348, 5.326], [5.271, 6.593, 11.518], [1.251, 6.876, 3.535], [3.548, 11.702, 10.104], [7.028, 0.635, 13.878], [14.574, 13.478, 0.258], [0.321, 12.114, 7.418], [3.23, 10.871, 2.76], [10.374, 2.763, 10.746], [4.738, 11.167, 6.363], [11.824, 12.306, 5.132], [7.446, 12.397, 8.384], [7.94, 9.23, 1.814], [12.07, 9.693, 8.382], [11.185, 14.157, 8.507], [9.204, 7.005, 10.652], [3.539, 2.312, 8.365], [6.658, 6.097, 0.666], [0.371, 2.272, 12.761], [10.644, 10.975, 11.282], [13.281, 0.872, 3.481], [6.736, 9.954, 12.544], [14.675, 12.923, 11.235], [8.667, 10.0, 6.149], [13.711, 1.381, 6.953], [7.275, 1.313, 9.518], [3.347, 0.209, 4.96], [2.438, 8.648, 12.415]]}}, "structure_relaxed_by_dft": {"cubic_cell_side_angstrom": 14.739, "positions_angstrom": {"Ge": [[4.131, 3.01, 10.978], [5.176, 10.05, 8.621], [14.184, 1.533, 0.456], [6.259, 4.858, 8.629], [4.058, 5.989, 9.358], [13.944, 11.345, 3.631], [3.277, 13.343, 7.747], [8.084, 2.955, 2.718], [5.762, 14.431, 8.083], [13.714, 5.025, 12.734], [11.752, 10.069, 0.411], [2.631, 13.388, 2.97], [11.595, 8.767, 4.114], [13.11, 9.407, 2.334], [14.431, 1.852, 9.615], [0.17, 13.418, 2.696], [0.345, 10.193, 5.516], [8.272, 4.056, 4.893], [13.415, 6.137, 6.477], [12.344, 4.816, 4.632], [10.742, 6.231, 1.044], [14.607, 7.721, 1.3], [5.742, 0.294, 1.554], [5.697, 2.67, 2.164], [0.958, 11.127, 9.596], [6.523, 9.588, 4.72], [9.044, 14.113, 9.855], [11.826, 7.628, 9.856], [10.848, 6.494, 3.482], [13.168, 8.6, 6.077], [12.689, 0.323, 10.669], [10.06, 10.803, 3.899], [12.475, 5.539, 8.671]], "Sb": [[2.813, 9.298, 4.913], [13.449, 10.531, 13.154], [1.977, 2.423, 1.874], [10.027, 4.382, 8.515], [6.027, 3.521, 6.198], [13.315, 5.37, 0.682], [9.565, 7.184, 6.738], [11.597, 14.194, 13.128], [2.47, 4.883, 0.401], [1.933, 0.34, 9.613], [9.362, 0.576, 2.839], [8.286, 6.58, 4.266], [14.402, 3.152, 3.577], [0.584, 8.455, 10.307], [7.21, 7.349, 8.343], [3.349, 14.474, 0.631], [5.079, 3.762, 14.505], [11.058, 4.344, 12.648], [6.553, 0.72, 5.686], [1.077, 9.705, 14.635], [3.811, 6.268, 2.578], [3.137, 0.814, 12.212], [8.785, 4.357, 0.494], [1.161, 5.368, 7.054], [8.979, 13.093, 12.369], [10.54, 3.152, 5.954], [0.123, 4.575, 9.649], [9.523, 0.423, 5.716], [7.189, 13.401, 3.092], [3.818, 3.584, 3.865], [1.129, 2.676, 6.004], [6.636, 4.002, 11.197], [5.514, 13.828, 12.095], [13.063, 7.837, 12.192], [8.456, 9.848, 10.165], [7.94, 11.91, 0.602], [2.674, 5.227, 11.542], [9.792, 8.382, 14.387]], "Te": [[11.327, 2.002, 14.42], [4.418, 12.141, 14.071], [3.13, 8.256, 8.314], [10.751, 12.381, 1.163], [5.584, 7.307, 5.904], [5.374, 6.659, 11.679], [1.122, 6.947, 3.529], [3.564, 11.742, 10.045], [7.062, 0.687, 13.981], [0.08, 13.587, 0.094], [0.392, 12.175, 7.256], [3.42, 10.863, 2.631], [10.699, 2.451, 10.582], [4.731, 11.258, 6.164], [11.99, 12.334, 5.109], [7.737, 12.544, 8.197], [8.0, 9.297, 1.737], [12.194, 9.718, 8.263], [11.363, 14.095, 8.608], [9.411, 7.042, 10.746], [3.578, 2.508, 8.439], [6.477, 6.087, 0.583], [0.427, 2.689, 12.908], [10.751, 11.163, 11.31], [13.217, 0.525, 3.626], [6.748, 10.098, 12.233], [0.067, 13.139, 11.088], [8.816, 9.938, 6.209], [13.587, 1.452, 7.161], [7.352, 1.363, 9.48], [3.309, 0.226, 4.879], [2.466, 8.847, 12.344]]}}, "run_times": ["melt and quench on a learned NEP in LAMMPS, and an anneal on PET-MAD-S 1.6, 6 runs (97 to 103 atoms): 1,088 to 2,342 s each on 4 vCPUs (AMD EPYC).", "r²SCAN+rVV10 relaxation in VASP, 6 runs (97 to 103 atoms): 680 to 4,116 s each on 16 vCPUs (AMD EPYC, Intel Xeon).", "a step, with no result, 4 runs: 81 to 4,896 s each on 16 vCPUs (AMD EPYC, Intel Xeon).", "r²SCAN+rVV10 elastic constants in VASP, 6 runs (97 to 103 atoms): 747 to 1,339 s each on 16 vCPUs (AMD EPYC).", "HSE06 levels in VASP, 4 runs (97 to 103 atoms): 156 to 261 s each on 16 vCPUs (AMD EPYC, Intel Xeon).", "r²SCAN optical spectrum in VASP, 4 runs (97 to 103 atoms): 524 to 937 s each on 16 vCPUs (AMD EPYC)."]}